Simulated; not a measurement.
{"formula": "Ag2CuHF6", "space_group": "Pmn2_1", "property": "Bader charges", "method": {"name": "r²SCAN+U (U = 3 eV on Cu), with Bader's analysis of the density", "program": "our DFT code", "known_error": "In our tests on over 100 crystals, our DFT code's and VASP's mean charges of an element differed by 0.01 e in the median, and by about 0.3 e at most, in perchlorates, where our DFT code's match a calculation with all the electrons."}, "notes": ["Sites are numbered by element in the order of the structure's list, and are given only where an element's atoms differ by 0.05 e or more.", "A Bader charge is not an oxidation state: in a salt it's usually smaller, and in an alloy it also counts how the atoms share the space.", "Our own script averages the atoms' charges, and gives any maximum of the density on a bond between two like atoms of a non-metal or metalloid to those atoms.", "The remaining notes are on the crystal's structure and ground state.", "r²SCAN+U can choose the wrong magnetic order, or give one to a crystal that really has none.", "Where Cu is beyond divalent, the gap and the moments can be false: r²SCAN with a U gave both to LaCuO₃, whose films are paramagnetic metals (Wang et al., arXiv:2504.07369, 2025)."], "caution": "The crystal's structure or ground state is in some doubt; see the notes after the results.", "structure": {"cell": {"a": 9.4, "b": 6.033, "c": 4.592}, "sites": [["Ag", "4b", 0.1985, 0.231, 0], ["Cu", "2a", 0, 0.7156, 0.0299], ["H", "2a", 0, 0.1749, 0.519], ["F", "2a", 0, 0.0806, 0.3389], ["F", "2a", 0, 0.3053, 0.763], ["F", "4b", 0.1421, 0.5592, 0.2293], ["F", "4b", 0.146, 0.8767, 0.8351]], "relaxed_in": "r²SCAN+U (U = 3 eV on Cu)", "starting_structure": "a calculated one from the Alexandria database"}, "values": {"mean_charges_e": {"Ag": 1.07, "Cu": 1.4, "H": 0.75, "F": -0.71}, "charges_of_unlike_sites_e": {"F1": -0.79, "F2": -0.69, "F3": -0.7, "F4": -0.7}, "mean_basin_volumes_Å3": {"Ag": 17.3, "Cu": 10.9, "H": 0.9, "F": 14.0}}, "ground_state": {"method": "r²SCAN+U", "program": "our DFT code", "energy_above_hull_meV_per_atom": 48, "magnetic_order": "ferrimagnetic"}, "notes_on_the_results": {"notes": ["The remaining notes are on the crystal's structure and ground state.", "The crystal's relaxation began in space group P2_1/c with 20 atoms in the primitive cell, and didn't keep that symmetry.", "The crystal has moments on Ag, which has no U, and in our tests on such compounds so narrow a gap in r²SCAN+U was typically a seventh of HSE06's."]}, "run_times": {"this_property": ["Our DFT code, r²SCAN+U single point with Bader charges (40 atoms, 168 k-points, spin-polarised): 3.0 min on 16 vCPUs (AMD EPYC)."]}}